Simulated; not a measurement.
{"formula": "Cu3RhF9", "space_group": "Cc", "property": "magnetic ground state among collinear orders", "method": {"name": "r²SCAN", "program": "dft", "known_error": "On insulators without a U in our tests, it told rightly whether a magnet has a net moment or is an antiferromagnet in 124 of 135, missed measured ordered moments by 0.4 μB on average, and gave an order to 9 of 22 that really have none. Its competing phases and elements may have used any of our builds. Put on one zero, their energies agreed within 0.13 meV per atom in nine of ten, but about one magnetic run in fifty ended in another state."}, "notes": ["The moments are spins alone, and a site's is that within a sphere whose radius is about 0.4 of its atom's shortest bond.", "A label such as Cu1 counts that element's sites, in the structure's order."], "caution": "Some of these results are doubtful; see the notes after them.", "structure": {"cell": {"a": 16.39, "b": 4.715, "c": 10.679, "beta": 127.7}, "sites": [["Cu", "4a", 0, 0.0124, 0], ["Cu", "4a", 0.1235, 0.3026, 0.3952], ["Cu", "4a", 0.3642, 0.2071, 0.1093], ["Rh", "4a", 0.2475, 0.3033, 0.2603], ["F", "4a", 0.0662, 0.0251, 0.9117], ["F", "4a", 0.124, 0.1125, 0.2197], ["F", "4a", 0.1478, 0.4306, 0.5863], ["F", "4a", 0.2298, 0.5244, 0.4076], ["F", "4a", 0.2626, 0.063, 0.1239], ["F", "4a", 0.3402, -0.0379, 0.9274], ["F", "4a", 0.3663, 0.5015, 0.2961], ["F", "4a", 0.44, 0.5243, 0.5956], ["F", "4a", 0.4776, -0.0096, 0.2677]], "relaxed_in": "r²SCAN", "starting_structure": "a calculated one from the Alexandria database"}, "values": {"magnetic_order": "antiferromagnetic", "kind_of_order_is_decided_in_this_method": true, "net_moment_μB_per_formula_unit": 0.0, "site_moments_μB": {"Cu1": [0.71, -0.71], "Cu2": [0.76, -0.76], "Cu3": [0.72, -0.72], "F1": [0.12, -0.12], "F3": [0.06, -0.06], "F5": [0.04, -0.04], "F7": [0.06, -0.06], "F9": [0.09, -0.09]}, "list_of_orders": [{"order": "spins opposed in none of the Cu1–Cu2 pairs at 3.23 Å, all of the Cu1–Cu3 pairs at 3.35 Å and none of the Cu2–Cu3 pairs at 3.90 Å", "energy_meV_per_magnetic_atom": -3.3}, {"order": "the ground state's order (spins opposed in none of the Cu1–Cu2 pairs at 3.23 Å, all of the Cu1–Cu3 pairs at 3.35 Å and half of the Cu2–Cu3 pairs at 3.90 Å)", "energy_meV_per_magnetic_atom": -2.9}, {"order": "spins opposed in all of the Cu1–Cu2 pairs at 3.23 Å, all of the Cu1–Cu3 pairs at 3.35 Å and half of the Cu2–Cu3 pairs at 3.90 Å", "energy_meV_per_magnetic_atom": -1.9}, {"order": "parallel spins", "energy_meV_per_magnetic_atom": 0}, {"order": "spins opposed in all of the Cu1–Cu2 pairs at 3.23 Å, none of the Cu1–Cu3 pairs at 3.35 Å and all of the Cu2–Cu3 pairs at 3.90 Å", "energy_meV_per_magnetic_atom": 2.7}]}, "ground_state": {"method": "r²SCAN", "program": "dft", "energy_above_hull_meV_per_atom": 118}, "notes_on_the_results": {"notes": ["By their coarse meshes of k-points, the list's energies can be several meV off.", "The crystal's relaxation moved far from the starting structure.", "Spins are parallel out to 3.21 Å, and opposed in all of the Cu1–Cu3 pairs at 3.40 Å and in none at 3.57 Å. The pairs that F bridges at over 140° are Cu–F–Cu at 3.89 Å (158°), all parallel.", "This is the lowest state found from 31 collinear starts. The list's distances and energies, per Cu, are from rougher runs with fewer k-points, on the structure relaxed from parallel spins. With the two compared states relaxed and with the full k-points, this state lies 4.5 meV per Cu below parallel spins. The order that is lowest in the list ends 1.2 meV per Cu above this one. The list leaves out further states, from −1.7 up.", "Without a U, the gap in r²SCAN of a compound with moments on an open d shell can be several times too narrow."]}}